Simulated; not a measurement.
{"subject": "A step of wet etching: the Si–N bond of Si(NHSiH₃)₂(OH)–NHSiH₃, attacked in water by two HF, with 3 further water molecules", "context": "The cluster is a free molecule that stands for one site of silicon nitride, with no lattice to hold it. The etchant is met in concentrated HF. Clusters and etchants are crossed systematically, so this needn't be a workable etch, and one step's rate isn't a film's etch rate.", "cluster_smiles": "O[Si:1](N[SiH3])(N[SiH3])[NH:2][SiH3]", "etchant_smiles": "[FH:3].F", "numbered_atoms": "1 is the centre, 2 leaves it, and 3 or an atom like it attacks. Protons on N, O, S and halogens are free to move, so the names are of the starting forms.", "total_charge": 0, "method": {"search": "A learned potential (OrbMol-v2), with a correction for the solvent that we fitted to DFT, searched at random for the complexes, intermediates and saddles, with protons passing directly or by way of the other molecules. It kept only paths on which the named etchant breaks the named bond, though a water may bind the centre too, and which leave the cluster's other bonds whole. So an attack by another of the molecules, on another bond or on a capping group may be faster. Most of that search ran on a quicker network that we taught to copy the potential, which then refined the lowest. All structures are closed shells, so no path by way of radicals, or of the solid's own electrons and holes, was searched.", "structures_and_vibrations": "B3LYP-D4 in PySCF, in a C-PCM continuum of water with SMD's radii (but at least 2 Å for metals), then converged the lowest candidates, followed each saddle downhill to both its ends by relaxations in short steps, and gave the vibrations, by differences of its forces. Its basis is def2-SVP on H to F, and def2-TZVP on heavier atoms without the main groups' f functions, with diffuse functions on N, chalcogens and halogens. Every structure, vibration and energy here is from DFT or beyond. ", "energies": "Final energies are single points by PySCF, in the def2-TZVPD basis with density fitting, in SMD's continuum of water at 25 °C, with SMD18's radii for Br and I and at least 2 Å for each metal. Elements past Kr have def2's scalar-relativistic core potentials, and there is no other relativity, no spin–orbit coupling and no counterpoise correction. The second continuum is C-PCM, with 1.2 times the van der Waals radii (1.32 Å for H, and at least 2.4 Å for metals) and no surface tensions. The values in a vacuum are on the same structures. There most ions with two or more negative charges don't bind their last electrons, which only the basis holds in. CCSD(T) is a composite estimate of its basis limit in a vacuum, with ωB97M-V's solvation energy added: Hartree–Fock in quadruple zeta, MP2's correlation extrapolated from triple and quadruple zeta (both by PySCF), and Psi4's DLPNO-CCSD(T) less its local MP2 in triple zeta, with its normal cut-offs, but for a tight one on pairs and looser ones on triples. The bases are jun-cc-pV(n+d)Z for H, B to F and Al to Cl, cc-pwCVnZ for the d block, and aug-cc-pwCVnZ less its highest diffuse shell for the heavier p block, with core potentials from Cu on. The d block's outer cores and the heavier p block's d shells are correlated, and other cores are frozen. On 14 small reactions of ours, the local approximation was 0.014 eV (0.6% of their mean size) from canonical CCSD(T) on average, and at most 0.04 eV (3%), and bound every complex a little too weakly.", "charges_and_bond_orders": "Charges, Wiberg's bond orders (both in intrinsic atomic orbitals) and frontier levels are ωB97M-V's in SMD. Atoms are numbered by their lines in that point's own structure, and angles are in degrees.", "free_energies": "A free energy adds to each method's energy the zero-point and thermal terms of a rigid rotor and harmonic oscillator, with Grimme's free-rotor entropy for soft modes, at 1 mol/L. Each state is the lowest arrangement that was found for it, with no symmetry number or entropy of conformers, so values are for one bond. Changes of conformer and of hydrogen bonds, the moves of protons away from an intermediate's centre or within the reactants' and products' complexes, and a metal's uptake of water are all taken to be fast.", "barriers_and_rates": "The barrier is the largest rise in free energy along the path, from the separate reactants, their complex, or any intermediate that is reached before that rise's top. B3LYP-D4, with estimated thermal terms, judges which minima off the path are so reached. But where such a minimum seemed deep enough to raise the barrier, and its way in lay within about 30 kJ/mol of that top, ωB97M-V at 25 °C settles it for all methods. Every method's barrier is along the path that is lowest by ωB97M-V, which needn't be its own lowest. Rates are Eyring's, with no tunnelling or recrossing. The continuum is that of pure water at 25 °C at every temperature, which is a rough stand-in for a hot or concentrated bath, and its own entropy is counted in the energy. Bringing molecules together costs a gas's entropy here, so a barrier from the separate reactants probably grows too fast with temperature, by roughly 15 kJ/mol in 100 K, and these rates give no reliable activation energy."}, "known_errors": "These calculations missed their check against measurements, in every method. On 31 measured rates of molecules in water, ωB97M-V's barriers are 13 kJ/mol (17%) off on average, which is over a hundredfold in rate. It orders 49 of 53 clearly different pairs of molecules' rates rightly, but its differences are about as far off as the measured ones are large. Against 19 etch rates of Si, Ge and their compounds, each taken as one site's barrier, it's 27 kJ/mol (30%) off, and orders only 16 of 21 clear pairs rightly, so it doesn't predict selectivities. Its 22 activation energies are 30 kJ/mol (51%) too low on average. No molecule tested an oxidation, fluoride's attack on Si, or any bond of Si or Ge but Si–O, and nothing tested HfO₂, ZrO₂, a low-k film or any III–V compound but AlN. For Si–N bonds, ωB97M-V's barriers are 38 kJ/mol (40%) too low on average against six etch rates of silicon nitride, and they wrongly make it faster than silica in dilute HF. In our own tests, three new searches in place of the one, with an earlier and less thorough way of following them up, moved 102 barriers by 4 kJ/mol (6%) on average, 13 of them by over 10, and by at most 26. Converging and vibrating the structures again in a triple-zeta basis on every atom moved 21 smaller cases' barriers by 1.2 kJ/mol (1.4%) on average, and by at most 4. The forces leave out the grid's response. Adding it, on a finer grid, moved 34 structures' free energies by 0.3 kJ/mol on average (0.4% of a typical barrier), and by at most 3.", "separate_reactants": {"about": "The zero of every level is the cluster alone at 1 mol/L, and the etchant together with its waters at 1 mol/L, each in the continuum. That leaves out the coming together of HF and HF from a dilute bath, whose free energy is +4 kJ/mol by ωB97M-V at 1 mol/L, from three waters round each.", "cluster": {"centre": "Si2", "centre's_charge": 1.81, "centre's_neighbours": [{"atoms": "Si2–N7", "group": "NH(Si), which leaves", "length_ang": 1.717, "bond_order": 0.75, "charge": -1.2, "hydrogen_bonds_accepted": 0}, {"atoms": "Si2–O1", "group": "OH", "length_ang": 1.654, "bond_order": 0.74, "charge": -0.91, "hydrogen_bonds_accepted": 0, "angle_from_the_leaving_atom": 113}, {"atoms": "Si2–N3", "group": "NH(Si)", "length_ang": 1.715, "bond_order": 0.76, "charge": -1.2, "hydrogen_bonds_accepted": 0, "angle_from_the_leaving_atom": 108}, {"atoms": "Si2–N5", "group": "NH(Si)", "length_ang": 1.712, "bond_order": 0.77, "charge": -1.2, "hydrogen_bonds_accepted": 0, "angle_from_the_leaving_atom": 109}], "highest_filled_eV": -9.811, "lowest_empty_eV": 0.802}, "etchant_with_its_waters": {"molecules": "2 HF + 3 H₂O", "highest_filled_eV": -11.835}}, "mechanism": "associative: the centre takes a new group, and the bond breaks afterwards", "lowest_path_found": [{"point": "the reactants' complex", "molecules": "Si₄H₁₄N₃O⁺ + HF₂⁻ + 3 H₂O", "free_energy_at_25_C_kJ_per_mol": {"ωB97M-V": 18.9, "PBE0-D3(BJ)": 15.7, "r²SCAN-D4": 13.3, "LC-ωPBE-D3(BJ)": 17.8, "ωB97M-V in C-PCM": 23.1}, "energy_without_thermal_terms_by_ωB97M-V_kJ_per_mol": -45.1, "centre": "Si2", "centre's_charge": 1.8, "centre's_neighbours": [{"atoms": "Si2–N7", "group": "NH(Si), which leaves", "length_ang": 1.695, "bond_order": 0.83, "charge": -1.19, "hydrogen_bonds_accepted": 0}, {"atoms": "Si2–O1", "group": "OH", "length_ang": 1.624, "bond_order": 0.81, "charge": -0.92, "hydrogen_bonds_accepted": 0, "angle_from_the_leaving_atom": 117}, {"atoms": "Si2–N3", "group": "NH(Si)", "length_ang": 1.699, "bond_order": 0.81, "charge": -1.19, "hydrogen_bonds_accepted": 0, "angle_from_the_leaving_atom": 113}, {"atoms": "Si2–N5", "group": "NH₂(Si)", "length_ang": 1.831, "bond_order": 0.56, "charge": -0.98, "hydrogen_bonds_accepted": 0, "angle_from_the_leaving_atom": 105}]}, {"point": "saddle 1", "what": "Between the two ends of its descents, Si2–F10 forms and H27 moves from F10 to F9.", "unstable_mode_per_cm": "44i", "that_mode_mostly_changes": ["Si2–F10"], "free_energy_at_25_C_kJ_per_mol": {"ωB97M-V": 39.6, "PBE0-D3(BJ)": 49.8, "r²SCAN-D4": 40.6, "LC-ωPBE-D3(BJ)": 47.1, "ωB97M-V in C-PCM": 41.6}, "energy_without_thermal_terms_by_ωB97M-V_kJ_per_mol": -30.5, "centre": "Si2", "centre's_charge": 1.8, "centre's_neighbours": [{"atoms": "Si2–N7", "group": "NH₂(Si), which leaves", "length_ang": 1.843, "bond_order": 0.54, "charge": -0.95, "hydrogen_bonds_accepted": 0}, {"atoms": "Si2–O1", "group": "OH", "length_ang": 1.654, "bond_order": 0.74, "charge": -0.92, "hydrogen_bonds_accepted": 0, "angle_from_the_leaving_atom": 101}, {"atoms": "Si2–N3", "group": "NH(Si)", "length_ang": 1.7, "bond_order": 0.81, "charge": -1.18, "hydrogen_bonds_accepted": 0, "angle_from_the_leaving_atom": 111}, {"atoms": "Si2–N5", "group": "NH(Si)", "length_ang": 1.699, "bond_order": 0.82, "charge": -1.18, "hydrogen_bonds_accepted": 0, "angle_from_the_leaving_atom": 111}, {"atoms": "Si2–F10", "group": "F", "length_ang": 2.508, "bond_order": 0.1, "charge": -0.62, "hydrogen_bonds_accepted": 1, "angle_from_the_leaving_atom": 76}], "other_changing_bonds": [{"atoms": "F9–H27", "length_ang": 1.094, "bond_order": 0.46}, {"atoms": "F10–H27", "length_ang": 1.193, "bond_order": 0.36}]}, {"point": "intermediate 1", "what": "an adduct", "molecules": "Si₄H₁₄N₃OF + HF + 3 H₂O", "free_energy_at_25_C_kJ_per_mol": {"ωB97M-V": -0.5, "PBE0-D3(BJ)": 4.9, "r²SCAN-D4": -6.9, "LC-ωPBE-D3(BJ)": 5.7, "ωB97M-V in C-PCM": 8.0}, "energy_without_thermal_terms_by_ωB97M-V_kJ_per_mol": -82.8, "note": "It's the same molecule as intermediate 2, but for its conformer and any protons away from the centre, with a like group named as the one that leaves. So no saddle need be crossed between them.", "centre": "Si2", "centre's_charge": 1.79, "centre's_neighbours": [{"atoms": "Si2–N7", "group": "NH₂(Si), which leaves", "length_ang": 2.09, "bond_order": 0.38, "charge": -0.94, "hydrogen_bonds_accepted": 0}, {"atoms": "Si2–O1", "group": "OH", "length_ang": 1.667, "bond_order": 0.72, "charge": -0.89, "hydrogen_bonds_accepted": 1, "angle_from_the_leaving_atom": 89}, {"atoms": "Si2–N3", "group": "NH(Si)", "length_ang": 1.727, "bond_order": 0.77, "charge": -1.17, "hydrogen_bonds_accepted": 0, "angle_from_the_leaving_atom": 89}, {"atoms": "Si2–N5", "group": "NH(Si)", "length_ang": 1.755, "bond_order": 0.71, "charge": -1.16, "hydrogen_bonds_accepted": 1, "angle_from_the_leaving_atom": 89}, {"atoms": "Si2–F9", "group": "F", "length_ang": 1.711, "bond_order": 0.47, "charge": -0.62, "hydrogen_bonds_accepted": 0, "angle_from_the_leaving_atom": 179}]}, {"point": "saddle 2", "what": "Between the two ends of its descents, Si2–N7 breaks.", "unstable_mode_per_cm": "62i", "that_mode_mostly_changes": ["Si2–N7"], "free_energy_at_25_C_kJ_per_mol": {"ωB97M-V": 0.3, "PBE0-D3(BJ)": 7.7, "r²SCAN-D4": -4.7, "LC-ωPBE-D3(BJ)": 11.0, "ωB97M-V in C-PCM": 4.9}, "energy_without_thermal_terms_by_ωB97M-V_kJ_per_mol": -72.1, "centre": "Si2", "centre's_charge": 1.85, "centre's_neighbours": [{"atoms": "Si2–N7", "group": "NH₂(Si), which leaves", "length_ang": 2.655, "bond_order": 0.14, "charge": -1.0, "hydrogen_bonds_accepted": 0}, {"atoms": "Si2–O1", "group": "OH", "length_ang": 1.635, "bond_order": 0.77, "charge": -0.89, "hydrogen_bonds_accepted": 1, "angle_from_the_leaving_atom": 83}, {"atoms": "Si2–N3", "group": "NH(Si)", "length_ang": 1.709, "bond_order": 0.79, "charge": -1.18, "hydrogen_bonds_accepted": 0, "angle_from_the_leaving_atom": 82}, {"atoms": "Si2–N5", "group": "NH(Si)", "length_ang": 1.736, "bond_order": 0.73, "charge": -1.17, "hydrogen_bonds_accepted": 1, "angle_from_the_leaving_atom": 81}, {"atoms": "Si2–F9", "group": "F", "length_ang": 1.653, "bond_order": 0.55, "charge": -0.6, "hydrogen_bonds_accepted": 0, "angle_from_the_leaving_atom": 178}]}, {"point": "the products' complex", "molecules": "Si₃H₉N₂OF₂⁻ + SiH₆N⁺ + 3 H₂O", "free_energy_at_25_C_kJ_per_mol": {"ωB97M-V": -53.9, "PBE0-D3(BJ)": -40.5, "r²SCAN-D4": -53.5, "LC-ωPBE-D3(BJ)": -44.5, "ωB97M-V in C-PCM": -45.6}, "energy_without_thermal_terms_by_ωB97M-V_kJ_per_mol": -136.6, "centre": "Si2", "centre's_charge": 1.85, "centre's_neighbours": [{"atoms": "Si2–N7", "group": "NH₃(Si), which leaves", "length_ang": 3.616, "bond_order": 0, "charge": -0.79, "hydrogen_bonds_accepted": 0}, {"atoms": "Si2–O1", "group": "OH", "length_ang": 1.681, "bond_order": 0.71, "charge": -0.92, "hydrogen_bonds_accepted": 0}, {"atoms": "Si2–N3", "group": "NH(Si)", "length_ang": 1.757, "bond_order": 0.69, "charge": -1.17, "hydrogen_bonds_accepted": 1}, {"atoms": "Si2–N5", "group": "NH(Si)", "length_ang": 1.74, "bond_order": 0.73, "charge": -1.19, "hydrogen_bonds_accepted": 0}, {"atoms": "Si2–F9", "group": "F", "length_ang": 1.739, "bond_order": 0.46, "charge": -0.65, "hydrogen_bonds_accepted": 0}, {"atoms": "Si2–F10", "group": "F", "length_ang": 1.76, "bond_order": 0.43, "charge": -0.62, "hydrogen_bonds_accepted": 1}]}], "barrier": {"at_25_C_kJ_per_mol": {"ωB97M-V": 39.6, "PBE0-D3(BJ)": 49.8, "r²SCAN-D4": 40.6, "LC-ωPBE-D3(BJ)": 47.1, "ωB97M-V in C-PCM": 41.6}, "range_over_the_methods_kJ_per_mol": 10.2, "that_range_as_percent_of_ωB97M-V's_barrier": 26, "by_ωB97M-V_it_runs": "from the separate reactants to saddle 1", "its_parts_by_ωB97M-V_kJ_per_mol": {"energy_in_a_vacuum": -26.6, "the_continuum": -3.8, "zero_point_energy": 12.7, "thermal_enthalpy": -0.2, "minus_T_times_entropy": 57.6}, "the_same_rise_by_the_structures'_B3LYP-D4_kJ_per_mol": 45.3}, "rates": [{"celsius": 25, "barrier_by_ωB97M-V_kJ_per_mol": 39.6, "log10_of_the_rate_per_second_with_1_mol_per_L_of_etchant_with_its_parts_together": {"ωB97M-V": 5.9, "PBE0-D3(BJ)": 4.1, "r²SCAN-D4": 5.7, "LC-ωPBE-D3(BJ)": 4.6, "ωB97M-V in C-PCM": 5.5}}, {"celsius": 80, "barrier_by_ωB97M-V_kJ_per_mol": 50.5, "log10_of_the_rate_per_second_with_1_mol_per_L_of_etchant_with_its_parts_together": {"ωB97M-V": 5.4, "PBE0-D3(BJ)": 3.9, "r²SCAN-D4": 5.3, "LC-ωPBE-D3(BJ)": 4.3, "ωB97M-V in C-PCM": 5.1}}], "another_path": {"mechanism": "associative: the centre takes a new group, and the bond breaks afterwards", "points": ["the reactants' complex", {"point": "saddle 3", "what": "Between the two ends of its descents, Si2–F9 forms and H27 moves from F9 to F10.", "unstable_mode_per_cm": "28i", "that_mode_mostly_changes": ["Si2–F9"], "free_energy_at_25_C_kJ_per_mol": {"ωB97M-V": 45.0, "PBE0-D3(BJ)": 53.2, "r²SCAN-D4": 44.5, "LC-ωPBE-D3(BJ)": 51.2, "ωB97M-V in C-PCM": 48.1}, "energy_without_thermal_terms_by_ωB97M-V_kJ_per_mol": -19.6, "centre": "Si2", "centre's_charge": 1.82, "centre's_neighbours": [{"atoms": "Si2–N7", "group": "NH(Si), which leaves", "length_ang": 1.697, "bond_order": 0.82, "charge": -1.19, "hydrogen_bonds_accepted": 0}, {"atoms": "Si2–O1", "group": "OH", "length_ang": 1.651, "bond_order": 0.74, "charge": -0.89, "hydrogen_bonds_accepted": 0, "angle_from_the_leaving_atom": 107}, {"atoms": "Si2–N3", "group": "NH(Si)", "length_ang": 1.697, "bond_order": 0.83, "charge": -1.19, "hydrogen_bonds_accepted": 0, "angle_from_the_leaving_atom": 120}, {"atoms": "Si2–N5", "group": "NH₂(Si)", "length_ang": 1.826, "bond_order": 0.56, "charge": -0.97, "hydrogen_bonds_accepted": 0, "angle_from_the_leaving_atom": 111}, {"atoms": "Si2–F9", "group": "F", "length_ang": 2.705, "bond_order": 0.06, "charge": -0.62, "hydrogen_bonds_accepted": 1, "angle_from_the_leaving_atom": 75}], "other_changing_bonds": [{"atoms": "F9–H27", "length_ang": 1.141, "bond_order": 0.41}, {"atoms": "F10–H27", "length_ang": 1.141, "bond_order": 0.41}]}, {"point": "intermediate 2", "what": "an adduct", "molecules": "Si₄H₁₄N₃OF + HF + 3 H₂O", "free_energy_at_25_C_kJ_per_mol": {"ωB97M-V": -6.4, "PBE0-D3(BJ)": 3.6, "r²SCAN-D4": -7.9, "LC-ωPBE-D3(BJ)": 1.5, "ωB97M-V in C-PCM": -2.1}, "energy_without_thermal_terms_by_ωB97M-V_kJ_per_mol": -85.9, "note": "It's the same molecule as intermediate 1, but for its conformer and any protons away from the centre, with a like group named as the one that leaves. So no saddle need be crossed between them.", "centre": "Si2", "centre's_charge": 1.79, "centre's_neighbours": [{"atoms": "Si2–N7", "group": "NH(Si), which leaves", "length_ang": 1.729, "bond_order": 0.76, "charge": -1.18, "hydrogen_bonds_accepted": 0}, {"atoms": "Si2–O1", "group": "OH", "length_ang": 1.696, "bond_order": 0.65, "charge": -0.87, "hydrogen_bonds_accepted": 1, "angle_from_the_leaving_atom": 119}, {"atoms": "Si2–N3", "group": "NH(Si)", "length_ang": 1.732, "bond_order": 0.76, "charge": -1.18, "hydrogen_bonds_accepted": 0, "angle_from_the_leaving_atom": 123}, {"atoms": "Si2–N5", "group": "NH₂(Si)", "length_ang": 2.009, "bond_order": 0.42, "charge": -0.94, "hydrogen_bonds_accepted": 0, "angle_from_the_leaving_atom": 91}, {"atoms": "Si2–F9", "group": "F", "length_ang": 1.73, "bond_order": 0.46, "charge": -0.62, "hydrogen_bonds_accepted": 0, "angle_from_the_leaving_atom": 91}]}, "intermediate 1", "saddle 2", "the products' complex"], "barrier_at_25_C_kJ_per_mol": {"ωB97M-V": 45.0, "PBE0-D3(BJ)": 53.2, "r²SCAN-D4": 44.5, "LC-ωPBE-D3(BJ)": 51.2, "ωB97M-V in C-PCM": 48.1}}, "net_reaction": {"about": "That bond's reaction with the neutral reagent, between separate molecules in the continuum with no explicit water, each at 1 mol/L but for water, which is pure. Against eight measured equilibria, ωB97M-V's net reactions are 28 kJ/mol (109%) too favourable for the four in which HF replaces a borate's OH, and 6 (47%) off on average for the rest. Against the NBS tables (Wagman et al., J. Phys. Chem. Ref. Data 11, Suppl. 2, 1982), ωB97M-V in SMD hydrates a lone HF 14 kJ/mol (43%) too weakly, and a water 4 kJ/mol (16%) too strongly, which by itself makes the side with HF too high.", "smiles": "F + O[Si](N[SiH3])(N[SiH3])N[SiH3] >> N[SiH3] + O[Si](F)(N[SiH3])N[SiH3]", "free_energy_at_25_C_kJ_per_mol": {"ωB97M-V": -74.9, "PBE0-D3(BJ)": -68.6, "r²SCAN-D4": -79.8, "LC-ωPBE-D3(BJ)": -66.6, "CCSD(T)": -74.7, "ωB97M-V in C-PCM": -76.6}, "energy_without_thermal_terms_by_ωB97M-V_kJ_per_mol": -65.8}, "other_saddles_or_held_points": {"about": "These are the structures' own B3LYP-D4 energies, with no thermal terms, above the reactants' complex. None is on the paths above.", "list": [{"between": ["the products' complex", "an adduct"], "is_a_saddle": true, "energy_kJ_per_mol": -4.2, "changing_bonds_ang": ["Si–N 2.53"]}, {"between": ["intermediate 2", "an adduct"], "is_a_saddle": true, "energy_kJ_per_mol": -1.1, "changing_bonds_ang": ["N–H 1.25", "F–H 1.19"]}]}, "starts_in_the_search": 9003, "doubts": ["Some of these results are doubtful; see the notes after them."], "series": ["Si(OH)–NHSiH₃, with NHSiH₃ or OSiH₃ on the centre, in which what changes is the number of OSiH₃ groups on the centre", "Si(OH)–NHSiH₃, with OH or NHSiH₃ on the centre, in which what changes is the number of NHSiH₃ groups on the centre", "Si(NHSiH₃)₂(OH)–NHSiH₃ with each etchant"], "structures_ang": {"the separate cluster": ["O -1.642 1.956 1.097", "Si -0.668 0.777 0.466", "N 0.678 0.468 1.483", "Si 1.317 -1.089 1.892", "N -0.124 1.355 -1.051", "Si 1.510 1.366 -1.620", "N -1.495 -0.709 0.227", "Si -1.572 -1.609 -1.249", "H -2.091 1.777 1.937", "H 1.152 1.270 1.901", "H 2.598 -0.873 2.610", "H 1.571 -1.911 0.683", "H 0.411 -1.870 2.775", "H -0.816 1.770 -1.677", "H 2.138 0.027 -1.495", "H 1.485 1.760 -3.050", "H 2.373 2.328 -0.883", "H -2.014 -1.101 1.014", "H -2.256 -2.893 -0.956", "H -2.333 -0.905 -2.315", "H -0.219 -1.894 -1.790"], "the reactants' complex": ["O 0.517 2.048 -0.584", "Si 0.353 0.796 0.438", "N 0.477 1.390 2.026", "Si 0.666 0.486 3.498", "N -1.359 0.194 0.193", "Si -2.651 0.954 1.219", "N 1.329 -0.564 0.169", "Si 3.021 -0.761 0.502", "F 0.307 -2.608 -1.779", "F -0.037 -1.000 -3.375", "O -2.120 0.425 -2.482", "O -1.522 -2.609 0.236", "O 1.325 1.286 -3.003", "H 0.795 1.830 -1.520", "H 0.501 2.407 2.120", "H 0.067 -0.854 3.290", "H -0.029 1.195 4.598", "H 2.092 0.308 3.875", "H -1.630 0.329 -0.821", "H -2.464 2.415 1.147", "H -3.937 0.538 0.624", "H -2.494 0.431 2.587", "H 0.930 -1.303 -0.423", "H 3.509 0.491 1.125", "H 3.262 -1.892 1.434", "H 3.779 -1.028 -0.746", "H -0.875 -2.736 -0.494", "H 0.144 -1.844 -2.550", "H -2.003 1.331 -2.807", "H -1.388 -0.091 -2.897", "H -1.405 -0.853 0.317", "H -1.110 -3.020 1.011", "H 1.090 1.874 -3.737", "H 0.859 0.437 -3.192"], "saddle 1": ["O -0.367 -1.425 1.904", "Si -0.399 -0.002 1.062", "N -1.685 0.854 1.771", "Si -2.148 2.528 1.773", "N 1.201 0.572 1.072", "Si 2.535 -0.060 1.982", "N -0.857 -0.614 -0.615", "Si -2.611 -0.539 -1.084", "F 0.918 2.798 -1.890", "F -0.587 2.079 -0.326", "O 0.617 -3.062 -0.096", "O 0.973 0.234 -2.644", "O 2.526 -1.774 -1.540", "H 0.019 -2.184 1.417", "H -2.189 0.292 2.459", "H -3.036 2.661 2.963", "H -1.012 3.457 1.971", "H -2.951 2.955 0.603", "H 1.373 1.454 0.593", "H 2.336 0.065 3.451", "H 2.772 -1.493 1.688", "H 3.734 0.725 1.600", "H -0.538 -1.605 -0.640", "H -3.355 -1.265 -0.037", "H -2.703 -1.235 -2.385", "H -3.011 0.870 -1.194", "H 0.194 2.484 -1.132", "H -0.271 -0.158 -1.353", "H 0.415 -3.946 -0.435", "H 1.367 -2.713 -0.643", "H 0.674 0.131 -3.559", "H 1.067 1.205 -2.497", "H 2.967 -2.250 -2.260", "H 2.033 -1.041 -1.978"], "intermediate 1": ["O 1.571 -0.230 -0.429", "Si 0.040 0.356 -0.732", "N -0.150 1.921 -1.435", "Si -0.321 2.265 -3.123", "N -1.316 -0.638 -0.228", "Si -2.322 -1.512 -1.355", "N 0.030 1.235 1.164", "Si -1.335 2.275 1.705", "F 0.028 -0.391 -2.271", "F 0.743 -1.139 3.096", "O 2.915 0.055 1.941", "O 1.902 -2.947 -0.403", "O -0.060 -2.600 1.410", "H 0.710 -2.882 0.843", "H -0.071 2.751 -0.853", "H 0.859 1.872 -3.937", "H -0.481 3.739 -3.243", "H -1.515 1.621 -3.724", "H -0.562 -1.979 0.815", "H -1.615 -2.685 -1.921", "H -3.487 -2.003 -0.573", "H -2.839 -0.682 -2.471", "H 0.167 0.471 1.843", "H -2.585 1.530 1.450", "H -1.179 2.555 3.148", "H -1.274 3.521 0.916", "H 3.707 -0.503 1.920", "H -1.842 -0.335 0.591", "H 2.045 -0.046 0.417", "H 2.802 -3.144 -0.101", "H 2.269 -0.434 2.494", "H 1.877 -1.966 -0.527", "H 0.389 -1.827 2.349", "H 0.900 1.779 1.224"], "saddle 2": ["O 1.596 -0.292 -0.497", "Si 0.129 0.207 -1.019", "N -0.031 1.830 -1.529", "Si -0.386 2.409 -3.126", "N -1.240 -0.646 -0.376", "Si -2.348 -1.597 -1.344", "N 0.027 1.335 1.382", "Si -1.339 2.372 1.735", "F 0.146 -0.524 -2.501", "F 0.794 -1.270 3.190", "O 2.812 0.022 1.874", "O 1.968 -3.046 -0.323", "O -0.068 -2.576 1.398", "H 0.704 -2.892 0.856", "H 0.138 2.563 -0.845", "H 0.725 2.186 -4.088", "H -0.629 3.868 -3.018", "H -1.594 1.750 -3.682", "H -0.520 -1.928 0.796", "H -1.663 -2.802 -1.865", "H -3.453 -2.006 -0.444", "H -2.919 -0.846 -2.491", "H 0.098 0.520 1.999", "H -2.570 1.601 1.431", "H -1.401 2.824 3.150", "H -1.244 3.558 0.853", "H 3.630 -0.498 1.841", "H -1.714 -0.185 0.401", "H 1.991 -0.090 0.392", "H 2.843 -3.237 0.046", "H 2.213 -0.478 2.469", "H 1.969 -2.078 -0.503", "H 0.407 -1.866 2.401", "H 0.929 1.815 1.435"], "the products' complex": ["O 1.449 -1.188 -3.211", "Si 0.441 -0.726 -1.949", "N 0.804 -1.263 -0.316", "Si 0.494 -2.855 0.304", "N -0.908 0.335 -2.237", "Si -0.862 2.022 -2.595", "N -0.978 0.512 1.139", "Si -2.726 0.571 0.639", "F -0.567 -2.127 -2.163", "F 1.464 0.687 -1.715", "O 2.325 0.184 2.550", "O 1.504 2.017 0.665", "O -0.106 -0.419 3.641", "H 1.173 -2.016 -3.629", "H -0.405 -0.150 0.550", "H -0.954 -3.074 0.544", "H 1.193 -2.954 1.613", "H 0.996 -3.957 -0.557", "H 1.953 2.873 0.600", "H -2.225 2.419 -3.039", "H -0.514 2.859 -1.419", "H 0.087 2.378 -3.685", "H -0.824 0.181 2.124", "H -3.026 -0.728 0.012", "H -2.896 1.712 -0.274", "H -3.488 0.763 1.889", "H -0.477 1.413 1.065", "H -1.778 -0.134 -2.482", "H 2.094 0.875 1.882", "H 2.976 0.600 3.133", "H 1.556 1.622 -0.233", "H 1.594 -0.794 0.129", "H 0.823 -0.258 3.337", "H -0.193 -1.383 3.691"], "saddle 3": ["O 0.722 -0.416 -2.713", "Si -0.094 0.272 -1.454", "N 0.070 1.958 -1.552", "Si -0.647 3.328 -0.759", "N 0.936 -0.397 -0.102", "Si 2.421 -1.372 -0.488", "N -1.641 -0.424 -1.428", "Si -2.177 -1.837 -2.280", "F -1.241 1.189 0.818", "F -2.388 -0.275 2.139", "O -0.339 -1.908 1.931", "O 1.489 -0.562 3.522", "O 2.002 1.447 1.731", "H 0.519 -0.152 -3.622", "H 0.749 2.230 -2.266", "H -0.101 3.613 0.591", "H -0.282 4.487 -1.620", "H -2.124 3.259 -0.705", "H 1.249 0.397 0.516", "H 1.995 -2.590 -1.198", "H 3.327 -0.523 -1.282", "H 3.013 -1.701 0.825", "H -2.297 -0.032 -0.754", "H -1.321 -3.016 -1.989", "H -2.168 -1.635 -3.752", "H -3.563 -2.119 -1.837", "H -1.829 0.472 1.483", "H -1.202 -1.440 2.062", "H 1.055 -0.338 4.359", "H -0.536 -2.856 1.910", "H 0.351 -0.981 0.544", "H 0.831 -1.107 3.030", "H 1.811 0.826 2.478", "H 1.409 2.203 1.865"], "intermediate 2": ["O -0.128 -0.989 1.317", "Si -0.195 -1.162 -0.369", "N 0.796 -2.366 -1.122", "Si 0.330 -3.990 -1.483", "N 1.328 0.149 -0.392", "Si 2.651 -0.089 0.808", "N -1.183 -0.070 -1.273", "Si -2.802 -0.354 -1.802", "F -1.498 -2.294 -0.247", "F -2.194 2.544 1.000", "O -0.796 1.351 2.532", "O 0.239 2.897 -0.267", "O 1.267 3.142 2.282", "H -0.506 0.506 2.100", "H 1.731 -2.121 -1.441", "H -0.815 -4.091 -2.425", "H 1.503 -4.638 -2.129", "H -0.016 -4.785 -0.276", "H 1.717 0.155 -1.343", "H 3.834 0.650 0.307", "H 2.958 -1.530 0.887", "H 2.222 0.457 2.104", "H -0.812 0.846 -1.517", "H -3.216 0.840 -2.586", "H -3.776 -0.520 -0.691", "H -2.930 -1.544 -2.683", "H 0.941 1.107 -0.281", "H 1.044 3.999 2.677", "H -1.616 1.999 1.678", "H 0.007 1.933 2.569", "H -0.708 2.880 -0.015", "H 0.301 3.479 -1.039", "H -0.696 -1.617 1.789", "H 1.019 3.225 1.332"]}, "notes_on_the_results": {"doubts": ["For saddle 3: the surface is so flat that the vibrations don't confirm it as a saddle."]}, "run_times": ["search by a learned potential (OrbMol-v2) plus a model of solvation (34 atoms): 728 s on 32 vCPUs (Intel Xeon).", "convergence of saddles, with the descents to their ends, by B3LYP-D4 in C-PCM water, in PySCF, 5 runs (34 atoms): 326 to 1,048 s each on 16 vCPUs (AMD EPYC).", "relaxation of the lowest candidates by B3LYP-D4 in C-PCM water, in PySCF, 6 runs (34 atoms): 75 to 832 s each on 16 vCPUs (AMD EPYC, Intel Xeon).", "vibrations by B3LYP-D4 in C-PCM water, in PySCF, 7 runs (34 atoms): 1,019 to 1,419 s each on 32 vCPUs (AMD EPYC, Intel Xeon).", "def2-TZVPD single points in PySCF, in four functionals in SMD water, and in ωB97M-V also in C-PCM and a vacuum, 8 runs (34 atoms): 750 to 1,374 s each on 8 vCPUs (AMD EPYC, Intel Xeon).", "search by a learned potential (OrbMol-v2) plus a model of solvation, 4 runs (13 to 21 atoms): 159 to 337 s each on 16 vCPUs (AMD EPYC).", "relaxation of the lowest candidates by B3LYP-D4 in C-PCM water, in PySCF (21 atoms): 268 s on 8 vCPUs (AMD EPYC).", "vibrations by B3LYP-D4 in C-PCM water, in PySCF, 2 runs (16 to 21 atoms): 175 to 590 s each on 16 vCPUs (AMD EPYC).", "relaxation of the lowest candidates by B3LYP-D4 in C-PCM water, in PySCF, 5 runs (2 to 16 atoms): 12 to 262 s each on 4 vCPUs (AMD EPYC, Intel Xeon).", "vibrations by B3LYP-D4 in C-PCM water, in PySCF, 4 runs (2 to 13 atoms): 7 to 180 s each on 4 vCPUs (AMD EPYC).", "def2-TZVPD single points in PySCF, in four functionals in SMD water, and in ωB97M-V also in C-PCM and a vacuum, 6 runs (2 to 21 atoms): 11 to 274 s each on 4 vCPUs (AMD EPYC).", "search by a learned potential (OrbMol-v2) plus a model of solvation, 2 runs (2 to 7 atoms): 11 to 22 s each on 4 vCPUs (AMD EPYC)."]}